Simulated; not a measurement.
{"material": "amorphous La₆₆Ba₃₄ oxide", "nominal_atomic_percent": {"Ba": 14.59, "La": 28.33, "O": 57.08}, "how_its_cells_were_made": "The learned potential PET-MAD-S 1.6 cooled 6 melts of about 99 atoms (starting temperature 4000 to 4200 K) at 88 to 93 K/ps, with its pressure corrected to DFT's, to 45% of their starting temperature, and then to 300 K in a few ps. VASP, in r²SCAN+rVV10 without spin, then relaxed each glass's atoms and volume at 0 K. Springs kept the hot anions from pairing. So fast a quench leaves more disorder than a real glass has, and the composition may really crystallise or unmix.", "cell": "Number 4 of 6. One cell's values scatter about the glass's.", "atoms_in_the_cell": {"Ba": 15, "La": 28, "O": 57}, "structure": {"method": "A learned potential's quench, last relaxed in r²SCAN+rVV10 by our DFT code.", "cubic_cell_side_angstrom": 12.526, "positions_angstrom": {"Ba": [[1.53, 10.94, 8.35], [3.92, 0.12, 10.87], [5.49, 0.24, 2.29], [5.32, 8.72, 8.0], [11.55, 10.58, 3.87], [10.5, 3.25, 4.37], [8.32, 12.1, 8.49], [11.17, 1.03, 1.71], [9.96, 7.14, 1.37], [8.26, 0.01, 0.14], [3.21, 8.84, 11.14], [4.27, 5.33, 7.67], [1.49, 4.24, 4.43], [7.85, 3.21, 7.53], [1.42, 0.69, 4.84]], "La": [[2.12, 1.65, 1.38], [8.43, 0.31, 4.41], [2.67, 10.61, 2.36], [2.28, 2.31, 8.15], [12.39, 4.41, 0.84], [10.47, 6.64, 4.82], [4.99, 2.77, 4.93], [10.9, 9.65, 7.26], [5.16, 12.36, 7.3], [11.83, 4.32, 7.72], [7.08, 5.86, 4.36], [11.12, 0.64, 6.74], [1.1, 7.41, 2.17], [8.01, 3.67, 1.49], [4.43, 4.87, 1.8], [2.54, 4.79, 10.9], [1.16, 7.7, 6.09], [6.45, 6.31, 11.17], [4.16, 7.85, 4.26], [9.89, 3.8, 10.81], [8.72, 9.14, 10.82], [6.83, 8.9, 2.07], [6.18, 2.69, 10.85], [8.87, 6.58, 8.23], [7.79, 9.5, 5.28], [11.77, 0.76, 10.38], [12.32, 10.11, 0.05], [12.11, 7.52, 10.14]], "O": [[4.07, 10.75, 9.08], [0.8, 6.18, 12.01], [10.72, 5.6, 9.4], [0.33, 8.45, 8.03], [6.11, 0.78, 5.2], [2.51, 3.86, 0.58], [3.01, 0.43, 6.88], [0.24, 2.43, 6.49], [3.47, 1.98, 3.16], [8.43, 7.93, 3.46], [10.09, 8.39, 9.07], [11.87, 8.87, 1.96], [3.43, 7.43, 6.54], [10.9, 0.64, 4.26], [4.18, 6.47, 10.49], [12.0, 5.83, 2.78], [9.46, 11.13, 5.92], [7.54, 7.97, 0.01], [3.4, 12.23, 0.82], [10.69, 2.4, 8.95], [1.4, 4.49, 8.86], [8.93, 4.97, 3.3], [7.72, 11.02, 2.86], [2.89, 6.02, 3.24], [6.17, 7.83, 5.52], [10.96, 11.75, 8.67], [1.45, 0.67, 9.74], [0.35, 2.77, 2.57], [6.04, 4.47, 0.09], [1.98, 8.84, 3.91], [5.85, 1.09, 12.42], [9.17, 8.0, 6.39], [6.3, 1.3, 8.77], [9.12, 1.71, 6.14], [5.66, 6.83, 2.63], [9.7, 5.03, 6.49], [3.27, 3.5, 6.28], [10.97, 12.0, 12.21], [4.84, 9.85, 2.97], [7.84, 11.15, 10.68], [8.37, 2.4, 11.83], [6.03, 3.93, 3.12], [11.67, 8.5, 5.27], [0.1, 11.39, 6.17], [9.98, 4.72, 0.42], [7.21, 7.74, 9.5], [2.11, 9.11, 0.82], [8.64, 1.72, 2.5], [11.88, 2.59, 11.98], [10.79, 8.53, 11.8], [7.65, 4.7, 9.86], [12.48, 5.7, 5.86], [3.83, 3.01, 9.94], [6.16, 4.5, 6.1], [0.86, 12.14, 2.35], [6.62, 10.6, 7.03], [0.92, 9.5, 10.67]]}}, "density": {"method": "The volume that VASP's r²SCAN+rVV10 gave after the learned potential's quench.", "known_error": "It was 4% from the measured density (root mean square) in 45 oxide glasses and dense films.", "g_per_cm3": 5.8}, "thermal_conductivity": {"method": "Calculated by the harmonic theory of Allen and Feldman, in r²SCAN+rVV10 without spin, by our plane-wave PAW DFT code. That relaxed the cell's atoms again at its volume, to 0.003 eV/Å, and found its force constants by perturbation theory, at 500 eV and Γ. They were interpolated to 4×4×4 wavevectors, with the long-ranged forces of the Born charges. A mode's diffusivity sums its couplings to the others by the heat flux, and we gave that sum's delta function a Gaussian's standard deviation of 0.68 meV, which is four spacings of the lower half of the modes. The modes have Bose–Einstein statistics, and the structure is frozen at every temperature. Anharmonicity, the long free paths of sound waves, any electrons' heat and a film's interfaces are left out.", "known_error": "It usually reads low, and it failed its check on films. For about 55 bulk oxide glasses at room temperature, it gave a median 0.8 of the measured value, and 0.65 to 1.1 for eight in ten. About a quarter of those were measured as diffusivities, which we multiplied by our own heat capacities. For 19 oxide and nitride films the median was 0.8 too, but that range was 0.5 to 1.6, and it predicted the changes between one laboratory's films no better than assuming none. In–Zn and In–Ga–Zn oxides read 0.45 to 0.75, and no oxide of Hf or Zr could be checked. Other temperatures are nearly unchecked, and the cold values can be much lower still, as Si₃N₄'s was at 100 K.", "cautions": ["Some of these results are doubtful; see the notes after them."], "at_300_k_w_per_m_k": 0.607, "along_x_y_and_z_at_300_k_w_per_m_k": [0.584, 0.652, 0.584], "by_temperature_w_per_m_k": {"100 K": 0.399, "150 K": 0.495, "200 K": 0.551, "250 K": 0.585, "300 K": 0.607, "400 K": 0.631, "500 K": 0.643, "600 K": 0.65}, "notes_on_the_results": {"cautions": ["In this cell, the Bragg reflections are near or over our limit for a glass, so there may be some crystalline order."]}}, "dielectric_response": {"method": "Perturbation theory in r²SCAN+rVV10 by our DFT code, on a shifted 2×2×2 mesh, with the ions' part from the harmonic modes at Γ. One soft mode can dominate that part in a cell.", "known_error": "These weren't themselves checked against measurements. In 356 oxide cells both constants were a median 2% above those of a method in VASP, whose static constant erred by about 25% against measured oxides. That one was 1.6 to 1.8 times too high for five of nine films with much La or Zr, and only 0.4 to 0.6 of the four highest measured constants, those of Nb₂O₅, SrTa₂O₆, LaLuO₃ and a bismuth borate.", "electronic_dielectric_constant": 4.01, "static_dielectric_constant": 23.5, "mean_born_charges_e": {"Ba": 2.66, "La": 3.9, "O": -2.62}}, "run_times": ["r²SCAN+rVV10 relaxation, perturbation theory with a field and Allen–Feldman sums in our DFT code (100 atoms): 933 s on 16 vCPUs (AMD EPYC)."]}